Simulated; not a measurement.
{"formula": "VRuRhGa", "space_group": "P4mm", "property": "Mössbauer parameters", "of": {"nucleus": "99Ru"}, "method": {"name": "r²SCAN", "program": "dft", "known_error": "In our tests its isomer shifts missed 11 measured ones by 0.06 mm/s on average, of a range of 1.9."}, "notes": ["The parameters are for atoms at rest. Velocities are for the γ ray of 89.4 keV. The coupling is eQVzz, for the excited level's tabulated quadrupole moment Q of +231 mb (Stone, IAEA, INDC(NDS)-0833, 2021).", "The hyperfine field rests on the calculated magnetic order, leaves out its orbital and dipolar parts, which can be as large, and isn't given as a value. In our tests on two oxides, with parallel spins, it was 0.9 and 2.9 times the measured one.", "The isomer shift is against Ru metal, from the density at the nucleus by a straight line that is fitted to the measured shifts of 11 sites. Four of those are complex ions, which we calculated in salts of our own choice. We haven't compared this nucleus's calculated couplings with measured ones.", "The gradients are those of the magnetic state, whose order, uneven filling of the orbitals or slight distortion can give a site a gradient or an asymmetry that the structure's symmetry forbids.", "The remaining notes are on the crystal's structure and ground state.", "r²SCAN can give a metal moments that are too large, or that the real one lacks, and can choose the wrong order."], "caution": "The crystal's structure or ground state is in some doubt; see the notes after the results.", "values": {"sites": {"Ru": {"isomer_shift_mm_per_s": -0.25, "quadrupole_coupling_mm_per_s": -0.13, "Vzz_1e21_V_per_m2": -1.7, "asymmetry": 0, "Vzz_axis": "along c", "contact_hyperfine_field_T": null}}}, "structure": {"cell": {"a": 3.013, "c": 5.955}, "sites": [["V", "1a", 0, 0, 0], ["Ru", "1b", 0.5, 0.5, 0.2386], ["Rh", "1b", 0.5, 0.5, 0.7385], ["Ga", "1a", 0, 0, 0.4924]], "relaxed_in": "r²SCAN", "starting_structure": "a calculated one from the Alexandria database"}, "ground_state": {"method": "r²SCAN", "program": "dft", "energy_above_hull_meV_per_atom": 72, "magnetic_order": "ferromagnetic", "kind_of_order_is_decided_in_this_method": false}, "notes_on_the_results": {"notes": ["At Ru the calculation gives a contact hyperfine field of −1.3 T, counted as positive along the crystal's net spin moment.", "By Löwdin's projections, Ru's d orbitals hold 7.44 electrons, and dxy + dx²−y² − (dxz + dyz)/2 − dz² is −0.05, with z along the axis of Vzz. These counts move charge from anions to cations, so they compare only between sites with like neighbours, and to about 0.03 electron. A positive imbalance makes Vzz more positive, but uneven p orbitals, which aren't counted, often outweigh it.", "The remaining notes are on the crystal's structure and ground state.", "The magnetic order is undecided, since the lowest states are too close to rank with confidence."]}, "run_times": {"this_property": ["r²SCAN single point with electric field gradients, 2 runs (4 atoms, spin-polarised): 55 s (7,056 k-points) and 1.7 min (17,576 k-points) on 16 vCPUs (AMD EPYC).", "r²SCAN single point (4 atoms, 4,096 k-points, spin-polarised): 69 s on 4 vCPUs (AMD EPYC).", "Together these used 46 vCPU-minutes."]}}